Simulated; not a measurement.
{"formula": "Na2In(CO3)(PO4)", "space_group": "P2_1/m", "property": "effective masses", "method": {"name": "r²SCAN without spin–orbit coupling or phonons, as the bare bands' conductivity masses, averaged over each edge's carriers at 300 K", "program": "The DFT code and BoltzTraP2 26.3.1", "known_error": "We have no test on bands as narrow as its holes', whose masses depend strongly on the functional, and whose real carriers often hop as small polarons, while in our tests the electrons' masses of 12 semiconductors were 8% off HSE06's."}, "notes": ["A carrier's mass is the harmonic mean over directions.", "The distance to the next band is the least at one k-point, among the states within 0.1 eV of the edge.", "A density-of-states mass gives the effective density of states at 300 K, and can lie under the conductivity mass where a band isn't parabolic.", "Values are capped at 50 mₑ. A heavier mass is only rough, and the interpolation's noise can make it far too light.", "The remaining notes are on the crystal's structure and ground state.", "The gap in r²SCAN is typically 20 to 30% too narrow, by our tests."], "values": {"electron_mass_mₑ": 0.63, "electron_masses_by_direction_mₑ": {"along b": 0.52, "at 4° from the normal to the bc plane": 0.57, "at 4° from c": 0.96}, "electron_density_of_states_mass_mₑ": 0.64, "effective_density_of_conduction_states_at_300_K_per_cm3": 1.3e+19, "conduction_bottom_at": "Γ", "distance_to_the_next_conduction_band_eV": 1.24, "hole_mass_mₑ": 27, "hole_masses_by_direction_mₑ": {"along a": 10, "along b": "over 50", "along c": "over 50"}, "hole_density_of_states_mass_mₑ": 23, "effective_density_of_valence_states_at_300_K_per_cm3": 2.8e+21, "valence_top_at": "Γ", "distance_to_the_next_valence_band_eV": 0.0}, "structure": {"cell": {"a": 5.211, "b": 6.726, "c": 9.098, "beta": 89.16}, "sites": [["Na", "4f", 0.2337, 0.0028, 0.2149], ["In", "2e", 0.2177, 0.25, 0.6345], ["C", "2e", 0.2752, 0.25, 0.921], ["P", "2e", 0.7172, 0.25, 0.4218], ["O", "2e", 0.048, 0.25, 0.8642], ["O", "2e", 0.3154, 0.25, 0.0558], ["O", "2e", 0.4178, 0.25, 0.4296], ["O", "2e", 0.4659, 0.25, 0.8237], ["O", "2e", 0.8159, 0.25, 0.5815], ["O", "4f", 0.1855, 0.5658, 0.6606]], "relaxed_in": "r²SCAN", "starting_structure": "a calculated one from the Materials Project"}, "ground_state": {"method": "r²SCAN", "program": "dft", "energy_above_hull_meV_per_atom": 20, "magnetic_order": "none"}, "notes_on_the_results": {"notes": ["Holes, whose edge lies at Γ: 10.1 mₑ along a, 150 along b and 160 along c, with a harmonic mean of 26.9. Their density-of-states mass, with all bands and valleys, is 22.9 mₑ. At the edge's own wavevector, the next band lies 0.04 eV lower. Among the states within 0.1 eV of the edge, that vertical distance falls to zero."]}, "run_times": {"this_property": ["r²SCAN single point with band energies, 5 runs (24 atoms, 36 k-points): from 9 s (bands at 57 k-points) to 37 s (bands at 320 k-points) on 16 vCPUs (Intel Xeon), summing to 1.9 min.", "BoltzTraP2, band interpolation and Boltzmann transport (24 atoms, 3 bands, 371 irreducible k-points): 5 s on 4 vCPUs (AMD EPYC).", "Together these used 31 vCPU-minutes."]}}